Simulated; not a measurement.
{"formula": "MnTi(PO4)2", "space_group": "P2_1/m", "property": "effective masses", "method": {"name": "r²SCAN+U without spin–orbit coupling or phonons, as the bare bands' conductivity masses, averaged over each edge's carriers at 300 K", "program": "The DFT code and BoltzTraP2 26.3.1"}, "notes": ["A carrier's mass is the harmonic mean over directions.", "The distance to the next band is the least at one k-point, among the states within 0.1 eV of the edge.", "The masses are averaged over magnetic domains.", "The moments are held in their order, which a real crystal may have lost at 300 K. Another order, even of nearly the same energy, can halve or double a heavy mass.", "Values are capped at 50 mₑ. A heavier mass is only rough, and the interpolation's noise can make it far too light.", "These masses can depend strongly on the U, and with the same U two codes differed by a quarter in one of our tests. Real carriers in such a crystal may hop as small polarons, which are left out.", "The remaining notes are on the crystal's structure and ground state.", "In our tests on oxides of divalent Mn or Ni, the gap in r²SCAN with a U was mostly too narrow, by up to 1.8 eV.", "r²SCAN+U can choose the wrong magnetic order, or give one to a crystal that really has none."], "caution": "Some of these results are doubtful; see the notes after them.", "structure": {"cell": {"a": 4.931, "b": 5.931, "c": 9.993, "beta": 90.42}, "sites": [["Mn", "2e", 0.0437, 0.25, 0.2731], ["Ti", "2e", 0.4571, 0.25, 0.7786], ["P", "2e", 0.5683, 0.25, 0.0918], ["P", "2e", 0.8761, 0.25, 0.6027], ["O", "2e", 0.1739, 0.25, 0.6489], ["O", "2e", 0.2664, 0.25, 0.1024], ["O", "2e", 0.6524, 0.25, 0.9428], ["O", "2e", 0.8527, 0.25, 0.4542], ["O", "4f", 0.2797, 0.5537, 0.3266], ["O", "4f", 0.2952, 0.5441, 0.8364]], "relaxed_in": "r²SCAN+U (U = 1.7 eV on Mn and 1.4 eV on Ti)", "starting_structure": "a calculated one from the Materials Project"}, "values": {"electron_mass_mₑ": 13, "electron_masses_by_direction_mₑ": {"along a": 7.8, "along b": 11, "along c": "over 50"}, "electron_density_of_states_mass_mₑ": 16, "effective_density_of_conduction_states_at_300_K_per_cm3": 1.6e+21, "distance_to_the_next_conduction_band_of_its_spin_eV": 0.0, "hole_mass_mₑ": "over 50", "hole_masses_by_direction_mₑ": {"at 10° from c": 28, "along b": "over 50", "at 10° from the normal to the bc plane": "over 50"}, "hole_density_of_states_mass_mₑ": 17, "effective_density_of_valence_states_at_300_K_per_cm3": 1.7e+21, "distance_to_the_next_valence_band_of_its_spin_eV": 0.07}, "ground_state": {"method": "r²SCAN+U", "program": "dft", "energy_above_hull_meV_per_atom": 29, "magnetic_order": "antiferromagnetic"}, "notes_on_the_results": {"notes": ["Electrons: 7.82 mₑ along a, 10.7 along b and 59 along c, with a harmonic mean of 12.6. Their density-of-states mass, with all bands and valleys, is 15.8 mₑ. At the edge's own wavevector, the next band of its spin lies 0.08 eV higher. Among the states within 0.1 eV of the edge, that vertical distance falls to zero.", "Holes: 27.9 mₑ at 10° from c, 70 along b and 270 at 10° from the normal to the bc plane, with a harmonic mean of 56. Their density-of-states mass, with all bands and valleys, is 16.5 mₑ. At the edge's own wavevector, the next band of its spin lies 0.13 eV lower. Among the states within 0.1 eV of the edge, that vertical distance falls to about 0.07 eV.", "The magnetic cell is twice as large as the crystal's primitive cell. That folds the bands, so the next band can be the same one, brought from another wavevector.", "A check of the slopes at some points suggests that the interpolation makes the electrons about 12% too heavy.", "The remaining notes are on the crystal's structure and ground state.", "Another structure of this formula, one from the Materials Project in space group R3, lies 15 meV per atom below the crystal."], "on_the_method": {"known_error": "We have no test on magnets or on bands as narrow as its electrons' and holes', whose masses depend strongly on the functional and the U, and whose real carriers often hop as small polarons."}}, "run_times": {"this_property": ["r²SCAN+U single point with band energies, 6 runs (48 atoms, 64 k-points, spin-polarised): from 45 s (bands at 2 k-points) to 3.9 min (bands at 320 k-points) on 16 vCPUs (AMD EPYC), summing to 15 min.", "BoltzTraP2, band interpolation and Boltzmann transport (48 atoms, 28 bands, 588 irreducible k-points): 8 s on 4 vCPUs (AMD EPYC).", "Together these used 3.9 vCPU-hours."]}}